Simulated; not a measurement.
{"material": "amorphous SiO₂/largely crystalline HfO₂ with an oxide layer of 50% Ba and 50% Pa", "family": "dipole layers between amorphous silica and largely crystalline hafnia", "design": {"dopant": "Ba", "codopant": "Pa", "share": 50}, "added_cations_1e14_per_cm2": {"Ba": 3.63, "Pa": 3.63}, "method": "Learned potentials made this structure. NEP89 quenched the two films, and PET-MAD relaxed them, and then, with every mass set to 25 u, melted the middle of the stack at 5000 K, held it at 3200 K for 4.5 ps, cooled it to 1400 K in 9 ps and then to 100 K, and relaxed it. r²SCAN at 500 eV (PAW, Γ point, dipole correction) then relaxed it for up to 12 steps, towards 0.12 eV/Å. Atoms tagged 0 stayed where the potentials put them, and those tagged 2 moved as one body. The undoped stacks' and crystalline oxides' values were calculated beforehand in the DFT code, with the same PAW files. A threshold shift is the vacuum step of a blank, which is the same stack with a layer of HfO₂, less this stack's.", "check_against_measurements": "This method missed its check: for six elements, differences between mean shifts were 0.32 V off, where 0.25 was allowed and predicting no change gives 0.44. That supports a large change's direction, and not its size. The other quantities are unchecked. No measured shift was compared for Ba. No measured shift was compared for Pa.", "limits": "There is no silicon channel, gate metal or fixed charge, and the layer was put at the interface by hand. The potentials have no explicit long-range electrostatics. PET-MAD's energies favour large dipoles more than r²SCAN's do, so it probably exaggerates differences between layers. The slab's free faces can set its gap. The melt's height is fixed by an assumed volume for each oxide, which the added thickness mostly repeats.", "note": "This is one small glass. Its step scatters from glass to glass by 0.6 to 1.2 V, depending on the layer, so only the mean of many is a prediction. A state's shares are as the DFT code divides it among the atoms, and another division would give other shares.", "zero_of_the_shifts": "The blank only adds HfO₂ to HfO₂, which should shift nothing, yet its vacuum step lies 0.26 ± 0.05 V from that of the stack with no layer, for an unknown cause. So the zero of these shifts is unsure by about that much, and those from the blank were mostly more negative than the measured ones.", "threshold_shift_of_all_cells_V": {"mean": -0.665, "standard_error": 0.073, "cells": 128, "mean_from_the_stack_with_no_layer": -0.401}, "r2SCAN": {"vacuum_step_hafnia_less_silica_eV": -0.961, "slab_gap_eV": 3.3, "highest_filled_state_shares": {"Si": 0.0, "O": 0.91, "Hf": 0.03, "Ba": 0.0, "Pa": 0.06}, "lowest_empty_state_shares": {"Si": 0.0, "O": 0.12, "Hf": 0.01, "Ba": 0.0, "Pa": 0.87}, "threshold_shift_V": -0.435, "largest_force_left_eV_per_angstrom": 0.079, "dopants": {"Ba": {"effective_coordination_number": 5.3, "oxygen_bond_angstrom": 2.689, "share_of_its_oxygens_on_Si": 0.42, "share_of_its_oxygens_on_Hf": 0.63}, "Pa": {"effective_coordination_number": 5.21, "oxygen_bond_angstrom": 2.164, "share_of_its_oxygens_on_Si": 0.14, "share_of_its_oxygens_on_Hf": 0.64}}, "Si_O_Si_bridges": 43, "oxygens_on_one_Si": 10, "O_O_bonds": 0}, "structure_from_the_learned_potentials": {"cell_angstrom": [10.5, 10.5, 30.0], "elements": "Si O O Si O O O O O O O O O O Si O O O O Si O Si O Si O O O Si O O Si O Si Si O O O O O Si O O Si Si Si Si Si O O O O O O Si Si O O O Si Si Si Si O O O O O O Si Si O O O O Hf O O Hf Hf O O Hf O O O O O Hf Hf O O Hf Hf O O Hf O O O O O Hf O O O Hf Hf Hf O O Hf O O O Hf O O O O O O O O Hf O Hf Hf Hf Hf O O O O O O O O Hf Hf Hf Hf O O O O O Ba O O Ba O O O O O O Ba Ba O Pa O Pa Pa Pa O O", "tags": "1001111100110100100000001010110110011001000101000001100100111100111110012212212222211111122211212111212122211212122211221122112121112212122211111111111111111111111111", "positions_angstrom": [[5.34, 4.883, 10.03], [6.033, 1.217, 6.532], [3.886, 8.082, 8.848], [3.235, 3.223, 11.358], [0.294, 8.531, 12.147], [1.198, 6.067, 12.103], [1.923, 8.792, 14.814], [6.265, 3.544, 10.207], [4.447, 2.524, 8.259], [1.002, 2.716, 5.496], [4.027, 3.135, 12.759], [8.801, 8.204, 18.633], [8.086, 0.843, 8.218], [1.542, 7.766, 10.005], [3.244, 1.565, 8.789], [6.092, 9.52, 8.065], [1.671, 3.539, 11.619], [9.304, 9.105, 8.267], [6.905, 5.936, 6.261], [1.547, 9.244, 6.099], [5.449, 5.414, 8.511], [9.769, 4.477, 8.728], [0.288, 3.91, 7.628], [2.596, 6.413, 6.222], [7.805, 9.825, 10.381], [10.462, 9.365, 5.82], [5.34, 0.475, 16.183], [6.982, 0.121, 7.235], [8.155, 5.034, 11.072], [3.838, 4.487, 10.485], [2.14, 1.703, 6.11], [9.99, 4.256, 12.701], [7.331, 6.192, 11.826], [4.805, 9.402, 9.036], [7.857, 9.764, 6.166], [8.817, 3.284, 9.329], [0.477, 6.734, 16.926], [8.753, 5.523, 8.038], [1.642, 5.239, 5.624], [5.286, 10.019, 12.243], [5.622, 3.816, 6.36], [9.032, 7.354, 6.204], [8.516, 5.862, 6.474], [9.172, 2.887, 13.088], [4.952, 2.414, 6.708], [2.61, 9.275, 13.444], [9.152, 8.893, 6.632], [4.192, 6.049, 6.203], [2.104, 0.169, 5.558], [2.278, 7.878, 5.517], [9.487, 4.816, 5.613], [3.09, 1.921, 10.36], [2.799, 8.01, 12.385], [5.515, 5.344, 6.876], [2.284, 7.912, 8.6], [4.961, 9.701, 10.665], [2.138, 6.531, 7.777], [2.01, 1.713, 7.746], [8.88, 10.334, 9.254], [1.432, 7.575, 11.593], [0.561, 4.686, 11.557], [7.833, 3.527, 10.591], [3.814, 0.082, 8.626], [1.738, 9.137, 7.703], [0.123, 4.986, 10.021], [10.136, 0.395, 10.101], [5.833, 6.061, 11.079], [4.173, 9.772, 13.465], [7.84, 9.025, 11.797], [0.465, 4.179, 6.038], [3.65, 2.209, 5.761], [3.16, 2.361, 15.364], [7.305, 10.102, 24.438], [2.057, 3.091, 24.455], [7.419, 8.36, 20.278], [2.057, 10.096, 24.443], [4.5, 6.588, 24.504], [2.321, 8.364, 20.342], [5.929, 3.092, 22.964], [9.744, 3.095, 24.501], [7.304, 3.099, 24.431], [0.684, 10.097, 22.972], [9.746, 6.599, 24.495], [8.678, 6.58, 20.497], [8.644, 3.094, 20.551], [0.959, 8.31, 18.849], [3.478, 6.606, 20.683], [4.834, 3.172, 19.288], [7.575, 4.868, 20.346], [2.056, 6.599, 24.454], [4.5, 3.086, 24.499], [0.686, 3.098, 22.98], [2.262, 4.854, 20.414], [3.617, 4.835, 18.785], [10.069, 4.846, 22.686], [4.86, 6.567, 19.193], [2.093, 8.344, 22.492], [0.849, 1.42, 18.794], [6.249, 10.101, 20.836], [10.23, 1.672, 13.205], [7.341, 8.346, 22.487], [10.152, 6.566, 18.981], [10.068, 8.348, 22.68], [0.913, 6.594, 20.749], [2.096, 4.849, 22.499], [8.599, 8.347, 24.069], [3.349, 1.339, 24.077], [7.432, 1.291, 20.335], [6.156, 6.58, 20.808], [7.343, 4.854, 22.482], [2.236, 1.36, 20.307], [4.5, 10.089, 24.502], [6.023, 1.496, 18.829], [9.746, 10.097, 24.494], [8.596, 1.346, 24.066], [7.34, 1.347, 22.48], [2.837, 9.968, 17.065], [8.706, 10.079, 20.455], [10.068, 1.35, 22.682], [4.813, 1.34, 22.68], [1.022, 10.107, 20.818], [3.433, 3.104, 20.725], [4.818, 4.843, 22.689], [3.348, 8.338, 24.077], [6.147, 3.115, 20.849], [2.112, 7.993, 16.786], [8.596, 4.846, 24.069], [10.49, 0.06, 12.03], [5.93, 10.092, 22.969], [8.7, 1.438, 18.626], [1.819, 0.072, 12.889], [8.184, 2.537, 11.821], [2.093, 1.351, 22.492], [4.816, 8.34, 22.686], [10.294, 9.711, 16.731], [7.306, 6.598, 24.448], [0.883, 4.777, 18.916], [0.687, 6.597, 22.977], [5.935, 6.593, 22.974], [3.352, 4.84, 24.082], [10.062, 3.078, 19.087], [3.406, 7.863, 18.49], [0.904, 3.074, 20.808], [6.15, 4.825, 18.81], [8.792, 9.815, 12.83], [9.993, 3.19, 16.925], [4.663, 6.099, 13.846], [5.908, 3.439, 15.639], [8.423, 3.039, 14.489], [0.964, 1.077, 15.564], [3.439, 10.118, 20.043], [5.804, 0.962, 12.703], [8.844, 4.82, 18.653], [5.989, 8.272, 18.798], [8.134, 5.658, 16.014], [6.406, 8.884, 12.551], [9.382, 7.506, 14.826], [2.061, 4.483, 16.641], [3.268, 6.622, 16.007], [7.953, 3.822, 16.468], [7.132, 6.127, 13.395], [9.994, 10.063, 18.712], [4.562, 10.376, 18.094], [4.896, 1.864, 14.544], [8.231, 7.499, 11.446], [3.475, 1.796, 18.542]]}, "structure_after_r2SCAN": {"cell_angstrom": [10.5, 10.5, 30.0], "elements": "Si O O Si O O O O O O O O O O Si O O O O Si O Si O Si O O O Si O O Si O Si Si O O O O O Si O O Si Si Si Si Si O O O O O O Si Si O O O Si Si Si Si O O O O O O Si Si O O O O Hf O O Hf Hf O O Hf O O O O O Hf Hf O O Hf Hf O O Hf O O O O O Hf O O O Hf Hf Hf O O Hf O O O Hf O O O O O O O O Hf O Hf Hf Hf Hf O O O O O O O O Hf Hf Hf Hf O O O O O Ba O O Ba O O O O O O Ba Ba O Pa O Pa Pa Pa O O", "tags": "1001111100110100100000001010110110011001000101000001100100111100111110012212212222211111122211212111212122211212122211221122112121112212122211111111111111111111111111", "positions_angstrom": [[5.303, 4.852, 9.998], [6.033, 1.217, 6.532], [3.886, 8.082, 8.848], [3.228, 3.256, 11.3], [0.246, 8.553, 12.03], [1.129, 6.074, 12.122], [1.82, 8.956, 14.541], [6.215, 3.505, 10.168], [4.447, 2.524, 8.259], [1.002, 2.716, 5.496], [4.162, 3.203, 12.61], [8.775, 8.218, 18.14], [8.086, 0.843, 8.218], [1.491, 7.687, 9.956], [3.244, 1.565, 8.789], [6.092, 9.52, 8.065], [1.705, 3.574, 11.735], [9.304, 9.105, 8.267], [6.905, 5.936, 6.261], [1.547, 9.244, 6.099], [5.449, 5.414, 8.511], [9.769, 4.477, 8.728], [0.288, 3.91, 7.628], [2.596, 6.413, 6.222], [7.836, 9.865, 10.381], [10.462, 9.365, 5.82], [5.358, 0.43, 15.853], [6.982, 0.121, 7.235], [8.124, 4.976, 11.02], [3.772, 4.508, 10.389], [2.14, 1.703, 6.11], [9.946, 4.185, 12.698], [7.321, 6.175, 11.73], [4.805, 9.402, 9.036], [7.857, 9.764, 6.166], [8.774, 3.277, 9.218], [0.378, 6.771, 16.473], [8.753, 5.523, 8.038], [1.642, 5.239, 5.624], [5.319, 10.023, 12.176], [5.622, 3.816, 6.36], [9.032, 7.354, 6.204], [8.516, 5.862, 6.474], [9.062, 2.825, 12.986], [4.952, 2.414, 6.708], [2.589, 9.363, 13.201], [9.152, 8.893, 6.632], [4.192, 6.049, 6.203], [2.104, 0.169, 5.558], [2.278, 7.878, 5.517], [9.487, 4.816, 5.613], [3.046, 1.943, 10.343], [2.786, 8.034, 12.243], [5.515, 5.344, 6.876], [2.284, 7.912, 8.6], [4.989, 9.685, 10.629], [2.138, 6.531, 7.777], [2.01, 1.713, 7.746], [8.895, 10.348, 9.233], [1.379, 7.56, 11.546], [0.536, 4.665, 11.592], [7.798, 3.487, 10.482], [3.814, 0.082, 8.626], [1.738, 9.137, 7.703], [0.119, 4.909, 10.045], [10.16, 0.439, 10.036], [5.803, 6.019, 11.04], [4.139, 9.871, 13.326], [7.826, 8.99, 11.747], [0.465, 4.179, 6.038], [3.65, 2.209, 5.761], [3.201, 2.404, 15.054], [7.187, 10.105, 23.884], [1.939, 3.094, 23.901], [7.353, 8.345, 19.736], [1.939, 10.099, 23.889], [4.382, 6.591, 23.95], [2.285, 8.342, 19.856], [5.811, 3.094, 22.41], [9.626, 3.098, 23.947], [7.186, 3.102, 23.877], [0.566, 10.1, 22.417], [9.628, 6.601, 23.941], [8.591, 6.605, 20.009], [8.572, 3.103, 20.064], [0.935, 8.307, 18.364], [3.415, 6.573, 20.138], [4.782, 3.166, 18.711], [7.5, 4.875, 19.844], [1.939, 6.601, 23.9], [4.382, 3.089, 23.945], [0.568, 3.101, 22.426], [2.221, 4.849, 19.869], [3.579, 4.834, 18.214], [9.952, 4.849, 22.132], [4.795, 6.541, 18.626], [1.975, 8.347, 21.938], [0.843, 1.446, 18.252], [6.102, 10.109, 20.204], [10.114, 1.624, 13.205], [7.223, 8.349, 21.932], [10.092, 6.562, 18.501], [9.95, 8.35, 22.126], [0.835, 6.586, 20.226], [1.978, 4.852, 21.944], [8.481, 8.35, 23.514], [3.231, 1.342, 23.523], [7.364, 1.32, 19.801], [6.059, 6.576, 20.243], [7.225, 4.857, 21.928], [2.212, 1.372, 19.79], [4.382, 10.092, 23.948], [6.038, 1.55, 18.26], [9.628, 10.1, 23.94], [8.478, 1.349, 23.512], [7.222, 1.35, 21.926], [2.866, 9.992, 16.716], [8.565, 10.067, 19.966], [9.95, 1.352, 22.128], [4.695, 1.342, 22.126], [0.891, 10.124, 20.256], [3.37, 3.128, 20.168], [4.7, 4.846, 22.135], [3.231, 8.341, 23.523], [6.054, 3.13, 20.298], [2.021, 8.08, 16.401], [8.478, 4.849, 23.515], [10.421, 0.057, 11.957], [5.813, 10.095, 22.415], [8.716, 1.437, 18.184], [1.826, 0.135, 12.56], [8.222, 2.442, 11.634], [1.975, 1.354, 21.938], [4.699, 8.343, 22.132], [10.249, 9.748, 16.366], [7.188, 6.6, 23.894], [0.854, 4.779, 18.374], [0.569, 6.6, 22.423], [5.817, 6.596, 22.42], [3.234, 4.842, 23.528], [10.034, 3.082, 18.62], [3.414, 7.951, 18.059], [0.839, 3.074, 20.278], [6.152, 4.799, 18.249], [8.755, 9.743, 12.825], [9.868, 3.246, 16.468], [4.694, 5.999, 13.686], [5.742, 3.559, 15.526], [8.071, 3.027, 14.225], [1.055, 1.13, 15.389], [3.358, 10.099, 19.663], [5.872, 0.973, 12.552], [8.833, 4.832, 18.231], [5.971, 8.238, 18.204], [7.854, 5.766, 15.863], [6.393, 8.859, 12.519], [8.982, 7.827, 14.911], [1.835, 4.598, 16.009], [3.187, 6.706, 15.649], [7.806, 3.9, 16.229], [7.139, 6.159, 13.294], [9.987, 10.08, 18.35], [4.604, 10.257, 17.774], [4.973, 1.909, 14.345], [8.168, 7.485, 11.275], [3.5, 1.676, 18.134]]}, "run_times": ["melt and quench of 2 cells with the learned potential PET-MAD, 64 runs (166 atoms): 2,533 to 7,048 s each on 4 vCPUs (AMD EPYC, Intel Xeon).", "r²SCAN relaxation, 128 runs (166 atoms): 292 to 1,799 s each on 16 vCPUs (AMD EPYC, Intel Xeon).", "HSE06 single point, 4 runs (166 atoms): 450 to 884 s each on 16 vCPUs (AMD EPYC, Intel Xeon)."]}